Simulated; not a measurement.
{"material": "amorphous SiO₂/largely crystalline HfO₂ with an oxide layer of 50% Pm and 50% Sm, at 10.9×10¹⁴ cations/cm²", "family": "thinner and thicker dipole layers between amorphous silica and largely crystalline hafnia", "design": {"dopant": "Pm", "codopant": "Sm", "share": 50, "cations": 12}, "added_cations_1e14_per_cm2": {"Pm": 5.44, "Sm": 5.44}, "method": "Learned potentials made this structure. NEP89 quenched the two films, and PET-MAD relaxed them, and then, with every mass set to 25 u, melted the middle of the stack at 5000 K, held it at 3200 K for 4.5 ps, cooled it to 1400 K in 9 ps and then to 100 K, and relaxed it. r²SCAN in our DFT code at 500 eV (PAW, Γ point, dipole correction) then relaxed it for up to 12 steps, towards 0.12 eV/Å. Atoms tagged 0 stayed where the potentials put them, and those tagged 2 moved as one body. The undoped stacks' and crystalline oxides' values were calculated beforehand in our DFT code, with the same PAW files. A threshold shift is the vacuum step of a blank, which is the same stack with a layer of HfO₂, less this stack's. The learned potential is poor for open 4f shells, so it melted La in place of Pm, and only the DFT relaxation tells the two apart. There Pm is trivalent, with its 4f electrons held in the core, so their levels are left out of the gap. The learned potential is poor for open 4f shells, so it melted Y in place of Sm, and only the DFT relaxation tells the two apart. There Sm is trivalent, with its 4f electrons held in the core, so their levels are left out of the gap. The blank's layer has as many cations as this one. What HSE06 adds to the blank is taken from a blank with eight. No cell was tested for whether bonds still join the silica to the hafnia.", "check_against_measurements": "At this dose the method failed its check. With La, Al and Y, mean shifts from the blank were 0.37 V off, where predicting no shift gives 0.29, though the three came out in the measured order. From the stack with no layer, which wasn't the check's zero, they were 0.20 V off. The measured values were interpolated or scaled from other doses, and the other elements and quantities are unchecked at this one. No measured shift was compared for Pm. No measured shift was compared for Sm.", "limits": "There is no silicon channel, gate metal or fixed charge, and the layer was put at the interface by hand. The potentials have no explicit long-range electrostatics. PET-MAD's energies favour large dipoles more than r²SCAN's do, so it probably exaggerates differences between layers. The slab's free faces can set its gap. The melt's height is fixed by an assumed volume for each oxide, which the added thickness mostly repeats.", "note": "This is one small glass. Its step scatters from glass to glass by 0.6 to 1.2 V, depending on the layer, so only the mean of many is a prediction. A state's shares are as our DFT code divides it among the atoms, and another division would give other shares.", "caution": "Some of these results are doubtful; see the notes after them.", "zero_of_the_shifts": "The blank only adds HfO₂ to HfO₂, which should shift nothing, yet its vacuum step lies 0.41 ± 0.05 V from that of the stack with no layer, for an unknown cause. So the zero of these shifts is unsure by about that much, and those from the blank were mostly more negative than the measured ones.", "threshold_shift_of_all_cells_V": {"mean": -0.766, "standard_error": 0.071, "cells": 128, "mean_from_the_stack_with_no_layer": -0.356}, "r2SCAN": {"vacuum_step_hafnia_less_silica_eV": -1.911, "slab_gap_eV": 3.673, "highest_filled_state_shares": {"O": 0.95, "Si": 0.0, "Hf": 0.01, "Sm": 0.03, "Pm": 0.02}, "lowest_empty_state_shares": {"O": 0.38, "Si": 0.0, "Hf": 0.61, "Sm": 0.0, "Pm": 0.0}, "threshold_shift_V": 0.168, "largest_force_left_eV_per_angstrom": 0.308, "dopants": {"Pm": {"effective_coordination_number": 5.25, "oxygen_bond_angstrom": 2.35, "share_of_its_oxygens_on_Si": 0.57, "share_of_its_oxygens_on_Hf": 0.32}, "Sm": {"effective_coordination_number": 5.97, "oxygen_bond_angstrom": 2.35, "share_of_its_oxygens_on_Si": 0.46, "share_of_its_oxygens_on_Hf": 0.29}}, "Si_O_Si_bridges": 39, "oxygens_on_one_Si": 18, "O_O_bonds": 0}, "structure_from_the_learned_potentials": {"cell_angstrom": [10.5, 10.5, 30.0], "elements": "O O O O Si O O Si Si Si O O Si O O O O Si Si O O O O O Si Si O Si O O O O O Si Si Si O Si Si Si Si O O O O O O Si O O O O O O O O O O Si Si Si O O Si O O Si O O O Si O O O O O Hf O O Hf O O O O Hf O O O O O O O Hf O Hf O Hf O O Hf O O Hf Hf Hf Hf O Hf Hf O O Hf O O Hf O O O O O O Hf Hf O Hf O O O O O Hf Hf Hf O O Hf O Hf O O Hf O O O O O Sm O O Pm O Pm O Pm Sm O Sm O O O Sm O O Pm O O O O O Sm Sm Pm Pm O", "tags": "101101000001100010010001011001010111111110001101100101011110111010010001211112222122122111112211122211121112211212122121211121121212222212211222111111111111111111111111111111", "positions_angstrom": [[1.488, 8.01, 9.641], [8.428, 9.501, 7.203], [1.299, 2.547, 9.352], [7.548, 3.36, 9.933], [6.46, 1.243, 5.726], [4.756, 7.946, 17.239], [7.334, 5.438, 5.443], [0.918, 10.482, 6.24], [5.293, 10.36, 7.971], [8.407, 6.592, 5.902], [3.147, 2.494, 5.809], [5.921, 1.67, 11.624], [8.474, 9.559, 10.348], [2.041, 4.934, 5.78], [6.105, 4.55, 7.693], [6.341, 0.931, 7.319], [5.179, 0.074, 9.571], [0.314, 2.493, 8.053], [7.405, 8.448, 7.898], [1.836, 0.032, 9.739], [0.814, 1.424, 6.963], [8.409, 8.034, 5.071], [5.873, 8.886, 7.51], [4.896, 5.171, 9.986], [0.693, 5.272, 6.647], [8.456, 7.79, 12.958], [7.162, 0.943, 13.799], [3.574, 0.929, 5.855], [9.287, 2.164, 8.446], [5.124, 2.629, 9.224], [3.861, 0.274, 7.33], [9.41, 2.266, 11.196], [2.281, 0.068, 5.342], [0.914, 9.386, 9.072], [4.044, 8.167, 12.855], [3.954, 2.509, 17.596], [3.569, 5.105, 12.437], [1.144, 6.43, 9.491], [8.461, 2.069, 9.864], [6.473, 2.212, 13.072], [10.39, 2.327, 12.495], [7.872, 6.982, 7.394], [10.147, 10.115, 5.292], [5.003, 0.852, 5.056], [8.529, 9.068, 11.89], [10.392, 5.93, 10.351], [0.218, 3.897, 7.312], [4.978, 1.501, 10.352], [3.458, 1.716, 10.844], [9.927, 5.966, 5.876], [1.153, 6.205, 7.875], [3.956, 9.764, 12.722], [7.592, 0.254, 5.066], [2.503, 7.7, 13.32], [3.555, 4.084, 7.82], [7.9, 0.55, 10.072], [4.39, 7.356, 11.464], [4.676, 1.092, 17.24], [1.952, 1.493, 10.395], [6.264, 4.364, 6.061], [3.867, 5.861, 11.042], [1.231, 1.543, 11.862], [2.413, 5.801, 10.315], [4.898, 4.13, 8.734], [2.7, 2.746, 16.635], [6.743, 2.852, 5.612], [3.355, 4.049, 6.194], [7.237, 3.624, 12.986], [0.94, 9.397, 7.444], [4.732, 4.597, 5.506], [8.635, 9.6, 5.594], [7.576, 8.503, 9.504], [4.606, 9.569, 23.128], [4.979, 7.787, 14.181], [3.391, 4.4, 21.275], [5.69, 9.687, 19.329], [9.886, 4.649, 19.57], [7.375, 0.823, 24.888], [2.077, 9.568, 22.922], [0.835, 2.57, 24.51], [7.375, 7.826, 24.9], [1.346, 7.759, 16.899], [7.375, 4.318, 24.894], [4.932, 4.324, 24.936], [6.53, 0.543, 17.911], [4.932, 7.818, 24.939], [4.61, 2.572, 23.123], [8.421, 7.883, 21.072], [8.253, 0.781, 21.258], [8.583, 4.458, 21.316], [3.087, 5.887, 19.08], [3.679, 5.48, 15.692], [6.08, 2.57, 24.517], [9.854, 9.569, 23.131], [4.564, 4.492, 19.541], [2.962, 7.808, 21.19], [7.512, 2.688, 20.837], [4.933, 0.822, 24.939], [7.326, 6.078, 22.939], [6.079, 9.569, 24.52], [5.079, 3.733, 17.649], [0.297, 6.546, 19.925], [9.855, 0.744, 19.453], [0.83, 6.07, 24.513], [2.01, 2.281, 20.678], [1.967, 9.71, 20.776], [3.256, 0.747, 21.273], [3.492, 7.82, 23.408], [6.074, 6.071, 24.52], [3.472, 2.725, 19.182], [8.311, 5.979, 19.227], [8.739, 7.822, 23.421], [2.952, 9.312, 19.075], [7.325, 9.571, 22.935], [7.016, 6.122, 20.797], [4.609, 6.072, 23.12], [10.187, 4.324, 24.941], [7.461, 6.62, 12.498], [2.128, 7.823, 24.886], [1.024, 5.747, 14.97], [9.855, 6.074, 23.127], [2.033, 5.968, 20.794], [7.066, 9.46, 20.834], [6.973, 5.529, 15.752], [3.495, 4.321, 23.405], [8.132, 8.366, 14.458], [9.072, 2.713, 19.478], [2.082, 2.572, 22.922], [5.681, 6.158, 19.194], [2.128, 4.317, 24.879], [4.493, 8.011, 19.217], [3.497, 0.82, 23.405], [8.743, 4.322, 23.42], [10.188, 0.822, 24.939], [9.858, 2.574, 23.127], [0.834, 9.568, 24.512], [8.222, 9.74, 19.168], [8.745, 0.821, 23.417], [2.128, 0.818, 24.876], [6.105, 4.251, 20.849], [9.38, 7.89, 19.1], [2.079, 6.076, 22.926], [10.186, 7.818, 24.944], [7.33, 2.576, 22.933], [0.29, 9.291, 19.592], [5.141, 2.519, 14.015], [1.25, 5.761, 12.827], [9.964, 9.586, 9.732], [10.0, 7.203, 13.128], [5.3, 4.942, 14.143], [0.084, 3.908, 12.713], [7.559, 4.031, 17.252], [0.074, 9.534, 15.117], [1.394, 9.946, 13.359], [8.718, 0.335, 15.314], [5.838, 7.829, 21.018], [6.715, 7.693, 16.099], [8.737, 7.721, 17.233], [6.719, 9.907, 16.244], [2.817, 9.907, 15.245], [10.15, 7.42, 15.534], [7.546, 1.875, 16.725], [10.24, 4.588, 17.642], [1.516, 10.194, 17.191], [1.269, 1.388, 18.992], [6.469, 1.96, 19.365], [10.111, 1.381, 13.759], [0.604, 0.832, 21.224], [1.0, 4.104, 20.595], [1.822, 4.762, 16.688], [3.155, 7.55, 15.689], [8.473, 4.863, 11.348], [4.933, 0.271, 14.744], [9.816, 0.464, 17.443]]}, "structure_after_r2SCAN": {"cell_angstrom": [10.5, 10.5, 30.0], "elements": "O O O O Si O O Si Si Si O O Si O O O O Si Si O O O O O Si Si O Si O O O O O Si Si Si O Si Si Si Si O O O O O O Si O O O O O O O O O O Si Si Si O O Si O O Si O O O Si O O O O O Hf O O Hf O O O O Hf O O O O O O O Hf O Hf O Hf O O Hf O O Hf Hf Hf Hf O Hf Hf O O Hf O O Hf O O O O O O Hf Hf O Hf O O O O O Hf Hf Hf O O Hf O Hf O O Hf O O O O O Sm O O Pm O Pm O Pm Sm O Sm O O O Sm O O Pm O O O O O Sm Sm Pm Pm O", "tags": "101101000001100010010001011001010111111110001101100101011110111010010001211112222122122111112211122211121112211212122121211121121212222212211222111111111111111111111111111111", "positions_angstrom": [[1.146, 7.984, 9.702], [8.428, 9.501, 7.203], [1.291, 2.522, 9.346], [7.585, 3.476, 9.926], [6.46, 1.243, 5.726], [4.433, 7.976, 17.061], [7.334, 5.438, 5.443], [0.918, 10.482, 6.24], [5.293, 10.36, 7.971], [8.407, 6.592, 5.902], [3.147, 2.494, 5.809], [5.883, 1.697, 11.532], [8.445, 9.69, 10.278], [2.041, 4.934, 5.78], [6.105, 4.55, 7.693], [6.341, 0.931, 7.319], [5.125, 0.05, 9.563], [0.314, 2.493, 8.053], [7.405, 8.448, 7.898], [1.886, -0.038, 9.741], [0.814, 1.424, 6.963], [8.409, 8.034, 5.071], [5.873, 8.886, 7.51], [4.879, 5.182, 9.963], [0.693, 5.272, 6.647], [8.325, 7.754, 12.686], [7.016, 0.823, 13.654], [3.574, 0.929, 5.855], [9.287, 2.164, 8.446], [5.159, 2.621, 9.168], [3.861, 0.274, 7.33], [9.333, 2.195, 11.192], [2.281, 0.068, 5.342], [0.844, 9.416, 9.066], [3.898, 8.279, 12.694], [3.975, 2.434, 17.218], [3.634, 5.168, 12.408], [1.067, 6.38, 9.484], [8.412, 2.13, 9.826], [6.358, 2.132, 13.008], [10.344, 2.254, 12.442], [7.872, 6.982, 7.394], [10.147, 10.115, 5.292], [5.003, 0.852, 5.056], [8.583, 9.141, 11.802], [10.415, 5.694, 10.358], [0.218, 3.897, 7.312], [4.941, 1.498, 10.286], [3.435, 1.783, 10.776], [9.927, 5.966, 5.876], [1.153, 6.205, 7.875], [3.789, 9.881, 12.572], [7.592, 0.254, 5.066], [2.346, 7.808, 13.095], [3.555, 4.084, 7.82], [7.769, 0.632, 9.992], [4.348, 7.449, 11.359], [4.63, 0.989, 16.935], [1.951, 1.45, 10.354], [6.264, 4.364, 6.061], [3.894, 5.923, 11.002], [1.21, 1.524, 11.811], [2.412, 5.896, 10.308], [4.898, 4.13, 8.734], [2.809, 2.723, 16.17], [6.743, 2.852, 5.612], [3.355, 4.049, 6.194], [7.092, 3.565, 13.009], [0.94, 9.397, 7.444], [4.732, 4.597, 5.506], [8.635, 9.6, 5.594], [7.614, 8.548, 9.487], [4.503, 9.514, 22.779], [4.769, 7.982, 14.07], [3.278, 4.307, 20.904], [5.579, 9.648, 19.082], [9.695, 4.602, 19.28], [7.272, 0.768, 24.539], [1.974, 9.512, 22.573], [0.732, 2.514, 24.161], [7.271, 7.77, 24.551], [0.873, 7.744, 17.011], [7.271, 4.263, 24.545], [4.828, 4.268, 24.588], [6.481, 0.461, 17.651], [4.828, 7.762, 24.59], [4.507, 2.516, 22.774], [8.359, 7.837, 20.684], [8.219, 0.74, 20.936], [8.466, 4.4, 20.984], [2.805, 5.608, 18.657], [3.66, 5.515, 15.663], [5.977, 2.515, 24.168], [9.75, 9.514, 22.782], [4.469, 4.443, 19.158], [2.866, 7.719, 20.787], [7.338, 2.619, 20.502], [4.83, 0.767, 24.59], [7.223, 6.023, 22.59], [5.975, 9.514, 24.171], [5.148, 3.62, 17.335], [0.149, 6.455, 19.622], [9.737, 0.762, 19.133], [0.726, 6.015, 24.164], [1.951, 2.275, 20.288], [1.813, 9.699, 20.485], [3.145, 0.72, 20.939], [3.389, 7.765, 23.059], [5.971, 6.016, 24.171], [3.378, 2.684, 18.757], [8.133, 5.9, 18.871], [8.636, 7.766, 23.072], [2.798, 9.409, 18.798], [7.221, 9.516, 22.586], [6.882, 6.113, 20.45], [4.506, 6.017, 22.771], [10.084, 4.268, 24.592], [7.327, 6.679, 12.058], [2.025, 7.768, 24.537], [1.118, 5.828, 14.843], [9.752, 6.018, 22.778], [1.897, 5.864, 20.418], [7.021, 9.427, 20.498], [6.87, 5.351, 15.41], [3.392, 4.266, 23.056], [7.945, 8.255, 14.205], [8.813, 2.685, 19.071], [1.978, 2.517, 22.573], [5.418, 6.203, 18.944], [2.025, 4.262, 24.53], [4.341, 8.097, 19.015], [3.394, 0.765, 23.056], [8.64, 4.267, 23.071], [10.085, 0.766, 24.59], [9.754, 2.518, 22.778], [0.73, 9.512, 24.163], [8.112, 9.76, 18.808], [8.642, 0.766, 23.068], [2.025, 0.763, 24.527], [5.998, 4.225, 20.46], [9.37, 7.859, 18.699], [1.976, 6.021, 22.577], [10.083, 7.763, 24.595], [7.227, 2.521, 22.584], [0.157, 9.322, 19.316], [4.987, 2.346, 13.929], [1.184, 5.725, 12.566], [9.925, 9.88, 9.654], [9.765, 6.963, 12.912], [5.037, 4.602, 14.189], [-0.034, 3.824, 12.754], [7.615, 3.921, 16.877], [0.058, 9.274, 14.868], [1.413, 10.053, 13.3], [8.63, 0.088, 15.066], [5.778, 7.819, 20.775], [6.367, 7.517, 15.865], [8.422, 7.705, 16.992], [6.536, 9.789, 16.036], [2.679, 9.99, 15.155], [9.86, 7.204, 15.322], [7.472, 1.773, 16.509], [9.952, 4.525, 17.297], [1.336, 10.083, 17.012], [1.1, 1.499, 18.598], [6.207, 1.75, 19.231], [10.112, 1.27, 13.683], [0.534, 0.845, 20.861], [0.831, 4.029, 20.273], [1.737, 4.618, 16.612], [2.769, 7.517, 15.505], [8.422, 4.789, 11.5], [4.838, 0.114, 14.63], [9.743, 0.376, 17.144]]}, "notes_on_the_results": {"known_limit": "Where our DFT code holds a lanthanide's 4f shell in the core, it uses pslibrary's PAW files with an added f projector. That projector was set by agreement with VASP, so a repeat in VASP isn't wholly independent. "}, "run_times": ["melt and quench of 2 cells with the learned potential PET-MAD, 64 runs (174 atoms): 3,325 to 5,804 s each on 4 vCPUs (AMD EPYC, Intel Xeon).", "r²SCAN relaxation in our DFT code, 128 runs (174 atoms): 193 to 1,130 s each on 16 vCPUs (AMD EPYC, Intel Xeon).", "HSE06 single point in our DFT code, 4 runs (174 atoms): 570 to 1,102 s each on 16 vCPUs (AMD EPYC, Intel Xeon)."]}